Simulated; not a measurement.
{"series": "Light impurities in Al₃Sc, between the sites", "what_changes": "the guest", "about": "These values are gathered from the members' own records, and the series may have further members that aren't given here. A pair of members is compared in the methods that have both. The methods disagree on it if two put it in opposite orders, each by more than any stated margin, and it's otherwise too close to tell if one is within that margin. Signs are counted likewise. A percentage is null where the mean size is within the margin. Agreement between methods doesn't show that they're right.", "quantities": [{"quantity": "the static solution energy from the guest's element, in eV", "methods_and_checks": ["Calculated in VASP, in an ideal crystal, at r²SCAN's structures, which began from learned potentials' searches. The other methods are single points. We found no sound measurement for this sort of guest and host, so these values are unchecked."], "members": [{"member": "H", "note": "The guest's element is taken as H₂ gas.", "r²SCAN": 0.71, "r²SCAN+rVV10": 0.68, "PBEsol": 0.53, "RPBE": 0.81}, {"member": "He", "note": "The guest's element is taken as He gas.", "r²SCAN": 3.04, "r²SCAN+rVV10": 3.02, "PBEsol": 2.78, "RPBE": 2.96}, {"member": "B", "note": "The guest's element is taken as α-rhombohedral B.", "r²SCAN": 1.55, "r²SCAN+rVV10": 1.58, "PBEsol": 1.57, "RPBE": 1.43}, {"member": "C", "note": "The guest's element is taken as diamond, which is not its standard state.", "r²SCAN": 0.94, "r²SCAN+rVV10": 0.96, "PBEsol": 1.06, "RPBE": 0.96}, {"member": "N", "note": "The guest's element is taken as N₂ gas.", "r²SCAN": -0.65, "r²SCAN+rVV10": -0.77, "PBEsol": -0.73, "RPBE": -0.11}, {"member": "O", "note": "The guest's element is taken as O₂ gas.", "r²SCAN": -3.07, "r²SCAN+rVV10": -3.15, "PBEsol": -2.89, "RPBE": -2.5}, {"member": "F", "note": "The guest's element is taken as F₂ gas.", "r²SCAN": -2.1, "r²SCAN+rVV10": -2.16, "PBEsol": -1.9, "RPBE": -1.61}, {"member": "P", "note": "The guest's element is taken as P₂ gas, which is not its standard state.", "r²SCAN": 0.92, "r²SCAN+rVV10": 0.76, "PBEsol": 0.78, "RPBE": 1.15}, {"member": "S", "note": "The guest's element is taken as S₂ gas, which is not its standard state.", "r²SCAN": 1.48, "r²SCAN+rVV10": 1.32, "PBEsol": 1.24, "RPBE": 1.62}, {"member": "Cl", "note": "The guest's element is taken as Cl₂ gas.", "r²SCAN": 3.34, "r²SCAN+rVV10": 3.21, "PBEsol": 3.15, "RPBE": 3.4}, {"member": "Ar", "note": "The guest's element is taken as Ar gas. In its lowest form the guest has taken a host atom's site, and pushed that atom out. Its own record lists a doubt.", "r²SCAN": 7.97, "r²SCAN+rVV10": 7.9, "PBEsol": 7.83, "RPBE": 7.76}, {"member": "Br", "note": "The guest's element is taken as Br₂ gas, which is not its standard state. In its lowest form the guest has taken a host atom's site, and pushed that atom out.", "r²SCAN": 4.23, "r²SCAN+rVV10": 4.1, "PBEsol": 4.08, "RPBE": 4.2}, {"member": "I", "note": "The guest's element is taken as I₂ gas, which is not its standard state. In its lowest form the guest has taken a host atom's site, and pushed that atom out. In the lowest interstitial at least one of the host's atoms has left its own site, which may take a high barrier. The values assume that such an atom stays near, though it may go off altogether and leave the guest with a vacancy. Its own record lists a doubt.", "r²SCAN": 5.55, "r²SCAN+rVV10": 5.35, "PBEsol": 5.17, "RPBE": 5.4}], "agreement": {"margin": 0.03, "all methods": {"on_each_member's_sign": {"agree": 13, "disagree": 0}, "on_each_pair's_order": {"agree": 76, "disagree": 2}}, "r²SCAN+rVV10 against r²SCAN": {"on_each_member's_sign": {"agree": 13, "disagree": 0}, "on_each_pair's_order": {"agree": 77, "disagree": 0, "too_close_to_tell": 1}, "mean_difference": -0.0854, "mean_absolute_difference_as_percent_of_the_mean_size": 3.4, "mean_absolute_difference_in_changes_between_members_as_percent_of_their_mean_size": 2.4}, "PBEsol against r²SCAN": {"on_each_member's_sign": {"agree": 13, "disagree": 0}, "on_each_pair's_order": {"agree": 77, "disagree": 0, "too_close_to_tell": 1}, "mean_difference": -0.0954, "mean_absolute_difference_as_percent_of_the_mean_size": 6.4, "mean_absolute_difference_in_changes_between_members_as_percent_of_their_mean_size": 5.8}, "RPBE against r²SCAN": {"on_each_member's_sign": {"agree": 13, "disagree": 0}, "on_each_pair's_order": {"agree": 76, "disagree": 1, "too_close_to_tell": 1}, "mean_difference": 0.12, "mean_absolute_difference_as_percent_of_the_mean_size": 7.7, "mean_absolute_difference_in_changes_between_members_as_percent_of_their_mean_size": 8.7}}}, {"quantity": "the static migration barrier in the easiest direction, in eV", "methods_and_checks": [{"for": ["H"], "about": "Calculated in VASP, in an ideal crystal, at r²SCAN's structures, which began from learned potentials' searches. The other methods are single points. A check against measurements of hydrogen in compounds had too few cases for a verdict."}, {"for": ["He", "F", "P", "S", "Cl", "Ar", "Br", "I"], "about": "Calculated in VASP, in an ideal crystal, at r²SCAN's structures, which began from learned potentials' searches. The other methods are single points. We found no sound measurement for this sort of guest and host, so these values are unchecked."}, {"for": ["B", "C", "N", "O"], "about": "Calculated in VASP, in an ideal crystal, at r²SCAN's structures, which began from learned potentials' searches. The other methods are single points. A check against measurements of B, C, N or O in compounds had too few cases for a verdict."}], "members": [{"member": "H", "r²SCAN": 0.15, "r²SCAN+rVV10": 0.16, "PBEsol": 0.21, "RPBE": 0.14}, {"member": "He", "note": "With vacancies in equilibrium, r²SCAN has at most about 10^-2 of the guests as interstitials at 400 °C.", "r²SCAN": 1.03, "r²SCAN+rVV10": 1.04, "PBEsol": 1.02, "RPBE": 0.98}, {"member": "B", "r²SCAN": 1.7, "r²SCAN+rVV10": 1.7, "PBEsol": 1.63, "RPBE": 1.55}, {"member": "C", "r²SCAN": 1.96, "r²SCAN+rVV10": 1.97, "PBEsol": 1.9, "RPBE": 1.76}, {"member": "N", "r²SCAN": 1.08, "r²SCAN+rVV10": 1.1, "PBEsol": 1.11, "RPBE": 0.92}, {"member": "O", "r²SCAN": 0.6, "r²SCAN+rVV10": 0.58, "PBEsol": 0.43, "RPBE": 0.53}, {"member": "F", "r²SCAN": 0.6, "r²SCAN+rVV10": 0.6, "PBEsol": 0.5, "RPBE": 0.51}, {"member": "P", "note": "With vacancies in equilibrium, r²SCAN has at most about 10^-12 of the guests as interstitials at 400 °C.", "r²SCAN": 1.87, "r²SCAN+rVV10": 1.9, "PBEsol": 1.63, "RPBE": 1.55}, {"member": "S", "note": "With vacancies in equilibrium, r²SCAN has at most about 10^-11 of the guests as interstitials at 400 °C.", "r²SCAN": 0.88, "r²SCAN+rVV10": 0.9, "PBEsol": 0.71, "RPBE": 0.71}, {"member": "Cl", "note": "With vacancies in equilibrium, r²SCAN has at most about 10^-15 of the guests as interstitials at 400 °C.", "r²SCAN": 0.5, "r²SCAN+rVV10": 0.5, "PBEsol": 0.34, "RPBE": 0.48}, {"member": "Ar", "note": "In its lowest form the guest has taken a host atom's site, and pushed that atom out. With vacancies in equilibrium, r²SCAN has at most about 10^-16 of the guests as interstitials at 400 °C. Its own record lists a doubt.", "r²SCAN": 1.95, "r²SCAN+rVV10": 1.91, "PBEsol": 1.46, "RPBE": 1.91}, {"member": "Br", "note": "In its lowest form the guest has taken a host atom's site, and pushed that atom out. With vacancies in equilibrium, r²SCAN has at most about 10^-16 of the guests as interstitials at 400 °C. Its own record lists a doubt.", "r²SCAN": 1.51, "r²SCAN+rVV10": 1.51, "PBEsol": 1.13, "RPBE": 1.37}, {"member": "I", "note": "In its lowest form the guest has taken a host atom's site, and pushed that atom out. In the lowest interstitial at least one of the host's atoms has left its own site, which may take a high barrier. The values assume that such an atom stays near, though it may go off altogether and leave the guest with a vacancy. With vacancies in equilibrium, r²SCAN has at most about 10^-18 of the guests as interstitials at 400 °C. Its own record lists a doubt.", "r²SCAN": 1.34, "r²SCAN+rVV10": 1.35, "PBEsol": 1.23, "RPBE": 1.19}], "agreement": {"margin": 0.03, "all methods": {"on_each_member's_sign": {"agree": 13, "disagree": 0}, "on_each_pair's_order": {"agree": 69, "disagree": 5, "too_close_to_tell": 4}}, "r²SCAN+rVV10 against r²SCAN": {"on_each_member's_sign": {"agree": 13, "disagree": 0}, "on_each_pair's_order": {"agree": 75, "disagree": 0, "too_close_to_tell": 3}, "mean_difference": 0.00385, "mean_absolute_difference_as_percent_of_the_mean_size": 1.1, "mean_absolute_difference_in_changes_between_members_as_percent_of_their_mean_size": 2.7}, "PBEsol against r²SCAN": {"on_each_member's_sign": {"agree": 13, "disagree": 0}, "on_each_pair's_order": {"agree": 71, "disagree": 3, "too_close_to_tell": 4}, "mean_difference": -0.144, "mean_absolute_difference_as_percent_of_the_mean_size": 13.5, "mean_absolute_difference_in_changes_between_members_as_percent_of_their_mean_size": 24.4}, "RPBE against r²SCAN": {"on_each_member's_sign": {"agree": 13, "disagree": 0}, "on_each_pair's_order": {"agree": 73, "disagree": 1, "too_close_to_tell": 4}, "mean_difference": -0.121, "mean_absolute_difference_as_percent_of_the_mean_size": 10.3, "mean_absolute_difference_in_changes_between_members_as_percent_of_their_mean_size": 13.6}}}, {"quantity": "log₁₀ of a lone interstitial's diffusivity in m²/s, in the fastest direction at 400 °C, by transition-state theory with the guest's own vibrations", "methods_and_checks": [{"for": ["H"], "about": "Calculated in VASP, in an ideal crystal, at r²SCAN's structures, which began from learned potentials' searches. The other methods are single points. A check against measurements of hydrogen in compounds had too few cases for a verdict."}, {"for": ["He", "F", "P", "S", "Cl", "Ar", "Br", "I"], "about": "Calculated in VASP, in an ideal crystal, at r²SCAN's structures, which began from learned potentials' searches. The other methods are single points. We found no sound measurement for this sort of guest and host, so these values are unchecked."}, {"for": ["B", "C", "N", "O"], "about": "Calculated in VASP, in an ideal crystal, at r²SCAN's structures, which began from learned potentials' searches. The other methods are single points. A check against measurements of B, C, N or O in compounds had too few cases for a verdict."}], "members": [{"member": "H", "r²SCAN": -8.0, "r²SCAN+rVV10": -8.0, "PBEsol": -8.3, "RPBE": -7.9}, {"member": "He", "note": "With vacancies in equilibrium, r²SCAN has at most about 10^-2 of the guests as interstitials at 400 °C.", "r²SCAN": -12.9, "r²SCAN+rVV10": -13.0, "PBEsol": -12.8, "RPBE": -12.6}, {"member": "B", "r²SCAN": -18.3, "r²SCAN+rVV10": -18.3, "PBEsol": -17.7, "RPBE": -17.2}, {"member": "C", "r²SCAN": -20.1, "r²SCAN+rVV10": -20.2, "PBEsol": -19.6, "RPBE": -18.6}, {"member": "N", "r²SCAN": -14.0, "r²SCAN+rVV10": -14.2, "PBEsol": -14.2, "RPBE": -12.8}, {"member": "O", "r²SCAN": -10.4, "r²SCAN+rVV10": -10.3, "PBEsol": -9.7, "RPBE": -10.0}, {"member": "F", "r²SCAN": -11.0, "r²SCAN+rVV10": -11.0, "PBEsol": -10.2, "RPBE": -10.3}, {"member": "P", "note": "With vacancies in equilibrium, r²SCAN has at most about 10^-12 of the guests as interstitials at 400 °C.", "r²SCAN": -20.3, "r²SCAN+rVV10": -20.5, "PBEsol": -18.5, "RPBE": -17.9}, {"member": "S", "note": "With vacancies in equilibrium, r²SCAN has at most about 10^-11 of the guests as interstitials at 400 °C.", "r²SCAN": -13.4, "r²SCAN+rVV10": -13.6, "PBEsol": -12.1, "RPBE": -12.1}, {"member": "Cl", "note": "With vacancies in equilibrium, r²SCAN has at most about 10^-15 of the guests as interstitials at 400 °C.", "r²SCAN": -11.1, "r²SCAN+rVV10": -11.0, "PBEsol": -9.8, "RPBE": -10.9}, {"member": "Ar", "note": "In its lowest form the guest has taken a host atom's site, and pushed that atom out. With vacancies in equilibrium, r²SCAN has at most about 10^-16 of the guests as interstitials at 400 °C. Its own record lists a doubt.", "r²SCAN": -21.6, "r²SCAN+rVV10": -21.3, "PBEsol": -17.9, "RPBE": -21.3}, {"member": "Br", "note": "In its lowest form the guest has taken a host atom's site, and pushed that atom out. With vacancies in equilibrium, r²SCAN has at most about 10^-16 of the guests as interstitials at 400 °C. Its own record lists a doubt.", "r²SCAN": -18.9, "r²SCAN+rVV10": -18.8, "PBEsol": -16.0, "RPBE": -17.8}, {"member": "I", "note": "In its lowest form the guest has taken a host atom's site, and pushed that atom out. In the lowest interstitial at least one of the host's atoms has left its own site, which may take a high barrier. The values assume that such an atom stays near, though it may go off altogether and leave the guest with a vacancy. With vacancies in equilibrium, r²SCAN has at most about 10^-18 of the guests as interstitials at 400 °C. Its own record lists a doubt.", "r²SCAN": -17.0, "r²SCAN+rVV10": -17.1, "PBEsol": -16.1, "RPBE": -15.9}], "agreement": {"margin": 0.3, "all methods": {"on_each_member's_sign": {"agree": 13, "disagree": 0}, "on_each_pair's_order": {"agree": 66, "disagree": 5, "too_close_to_tell": 7}}, "r²SCAN+rVV10 against r²SCAN": {"on_each_member's_sign": {"agree": 13, "disagree": 0}, "on_each_pair's_order": {"agree": 76, "disagree": 0, "too_close_to_tell": 2}, "mean_difference": -0.0231, "mean_absolute_difference_as_percent_of_the_mean_size": 0.8, "mean_absolute_difference_in_changes_between_members_as_percent_of_their_mean_size": 3.2}, "PBEsol against r²SCAN": {"on_each_member's_sign": {"agree": 13, "disagree": 0}, "on_each_pair's_order": {"agree": 69, "disagree": 4, "too_close_to_tell": 5}, "mean_difference": 1.08, "mean_absolute_difference_as_percent_of_the_mean_size": 7.7, "mean_absolute_difference_in_changes_between_members_as_percent_of_their_mean_size": 24.5}, "RPBE against r²SCAN": {"on_each_member's_sign": {"agree": 13, "disagree": 0}, "on_each_pair's_order": {"agree": 72, "disagree": 1, "too_close_to_tell": 5}, "mean_difference": 0.9, "mean_absolute_difference_as_percent_of_the_mean_size": 5.9, "mean_absolute_difference_in_changes_between_members_as_percent_of_their_mean_size": 14.0}}}]}